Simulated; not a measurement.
{"series": "Ions by the loss of F from ZrHₙF, in the gas", "what_changes": "the number of H ligands, n", "about": "These values are gathered from the members' own records, and the series may have further members that aren't given here. A pair of members is compared in the methods that have both. The methods disagree on it if two put it in opposite orders, each by more than any stated margin, and it's otherwise too close to tell if one is within that margin. Signs are counted likewise. A percentage is null where the mean size is within the margin. Agreement between methods doesn't show that they're right.", "quantities": [{"quantity": "the threshold at 0 K of dissociative attachment, with the electron on what is lost, in eV", "methods_and_checks": ["A threshold is the least energy that an electron has to bring for the parts at rest, with no barrier or resonance calculated, and a negative one means that the step gives out energy. Single points in PySCF, in a triple-zeta basis with diffuse functions (quadruple zeta for CCSD(T)), on ωB97X-D3(BJ) structures, with a shared spin–orbit shift and, unless the value is vertical, zero-point energy. A member may never have been made. Each ion has the lowest form that any start reached. Other isomers weren't searched for, and may lie lower. Thresholds of attachment aren't checked against measurements."], "members": [{"member": "e⁻ + ZrF → Zr + F⁻", "note": "The methods disagree on the spin of ZrF: the quartet is lower in PBE0-D3(BJ) and r²SCAN-D4, by up to 0.18 eV. The relaxed ZrF is taken as the doublet in every method. In the reference determinant of B2GP-PLYP-D3(BJ), ZrF is a mixture of spins (⟨S²⟩ is 0.92, against 0.75 for a pure doublet), which makes B2GP-PLYP-D3(BJ) less sure. Its own record has more doubts.", "ωB97M-V": 3.02, "PBE0-D3(BJ)": 3.06, "r²SCAN-D4": 3.21, "B2GP-PLYP-D3(BJ)": 2.95, "CCSD(T)": 3.09}, {"member": "e⁻ + ZrHF → ZrH + F⁻", "note": "The doublet of ZrH lies too close to its quartet to be sure of its spin.", "ωB97M-V": 3.46, "PBE0-D3(BJ)": 3.38, "r²SCAN-D4": 3.4, "B2GP-PLYP-D3(BJ)": 3.46, "CCSD(T)": 3.53}, {"member": "e⁻ + ZrH2F → ZrH2 + F⁻", "ωB97M-V": 3.6, "PBE0-D3(BJ)": 3.52, "r²SCAN-D4": 3.57, "B2GP-PLYP-D3(BJ)": 3.59, "CCSD(T)": 3.66}], "agreement": {"margin": 0.05, "all methods": {"on_each_member's_sign": {"agree": 3, "disagree": 0}, "on_each_pair's_order": {"agree": 3, "disagree": 0}}, "PBE0-D3(BJ) against ωB97M-V": {"on_each_member's_sign": {"agree": 3, "disagree": 0}, "on_each_pair's_order": {"agree": 3, "disagree": 0}, "mean_difference": -0.04, "mean_absolute_difference_as_percent_of_the_mean_size": 2.0, "mean_absolute_difference_in_changes_between_members_as_percent_of_their_mean_size": 20.7}, "r²SCAN-D4 against ωB97M-V": {"on_each_member's_sign": {"agree": 3, "disagree": 0}, "on_each_pair's_order": {"agree": 3, "disagree": 0}, "mean_difference": 0.0333, "mean_absolute_difference_as_percent_of_the_mean_size": 2.8, "mean_absolute_difference_in_changes_between_members_as_percent_of_their_mean_size": 43.1}, "B2GP-PLYP-D3(BJ) against ωB97M-V": {"on_each_member's_sign": {"agree": 3, "disagree": 0}, "on_each_pair's_order": {"agree": 3, "disagree": 0}, "mean_difference": -0.0267, "mean_absolute_difference_as_percent_of_the_mean_size": 0.8, "mean_absolute_difference_in_changes_between_members_as_percent_of_their_mean_size": 12.1}, "CCSD(T) against ωB97M-V": {"on_each_member's_sign": {"agree": 3, "disagree": 0}, "on_each_pair's_order": {"agree": 3, "disagree": 0}, "mean_difference": 0.0667, "mean_absolute_difference_as_percent_of_the_mean_size": 2.0, "mean_absolute_difference_in_changes_between_members_as_percent_of_their_mean_size": 1.7}}}, {"quantity": "the threshold at 0 K of dissociative ionisation, in eV", "methods_and_checks": ["A threshold is the least energy that an electron has to bring for the parts at rest, with no barrier or resonance calculated, and a negative one means that the step gives out energy. Single points in PySCF, in a triple-zeta basis with diffuse functions (quadruple zeta for CCSD(T)), on ωB97X-D3(BJ) structures, with a shared spin–orbit shift and, unless the value is vertical, zero-point energy. A member may never have been made. Each ion has the lowest form that any start reached. Other isomers weren't searched for, and may lie lower. The check that follows covers only the members that are marked as within it. On 16 measured thresholds of dissociative ionisation (of halomethanes, three hydrides and three carbonyls), ωB97M-V is off by a mean of 0.25 eV (2.1%), which passes the limit of 3% that was set beforehand, as do its trends."], "members": [{"member": "e⁻ + ZrF → Zr⁺ + F + 2 e⁻", "note": "The methods disagree on the spin of ZrF: the quartet is lower in PBE0-D3(BJ) and r²SCAN-D4, by up to 0.18 eV. The relaxed ZrF is taken as the doublet in every method. In the reference determinant of B2GP-PLYP-D3(BJ), ZrF is a mixture of spins (⟨S²⟩ is 0.92, against 0.75 for a pure doublet), which makes B2GP-PLYP-D3(BJ) less sure. Its own record has more doubts.", "ωB97M-V": 12.92, "PBE0-D3(BJ)": 12.6, "r²SCAN-D4": 12.85, "B2GP-PLYP-D3(BJ)": 12.82, "CCSD(T)": 13.06}, {"member": "e⁻ + ZrHF → ZrH⁺ + F + 2 e⁻", "ωB97M-V": 13.22, "PBE0-D3(BJ)": 13.25, "r²SCAN-D4": 13.49, "B2GP-PLYP-D3(BJ)": 13.33, "CCSD(T)": 13.43}, {"member": "e⁻ + ZrH2F → ZrH2⁺ + F + 2 e⁻", "ωB97M-V": 13.8, "PBE0-D3(BJ)": 13.77, "r²SCAN-D4": 14.01, "B2GP-PLYP-D3(BJ)": 13.9, "CCSD(T)": 13.97}], "agreement": {"margin": 0.05, "all methods": {"on_each_member's_sign": {"agree": 3, "disagree": 0}, "on_each_pair's_order": {"agree": 3, "disagree": 0}}, "PBE0-D3(BJ) against ωB97M-V": {"on_each_member's_sign": {"agree": 3, "disagree": 0}, "on_each_pair's_order": {"agree": 3, "disagree": 0}, "mean_difference": -0.107, "mean_absolute_difference_as_percent_of_the_mean_size": 1.0, "mean_absolute_difference_in_changes_between_members_as_percent_of_their_mean_size": 39.8}, "r²SCAN-D4 against ωB97M-V": {"on_each_member's_sign": {"agree": 3, "disagree": 0}, "on_each_pair's_order": {"agree": 3, "disagree": 0}, "mean_difference": 0.137, "mean_absolute_difference_as_percent_of_the_mean_size": 1.4, "mean_absolute_difference_in_changes_between_members_as_percent_of_their_mean_size": 38.6}, "B2GP-PLYP-D3(BJ) against ωB97M-V": {"on_each_member's_sign": {"agree": 3, "disagree": 0}, "on_each_pair's_order": {"agree": 3, "disagree": 0}, "mean_difference": 0.0367, "mean_absolute_difference_as_percent_of_the_mean_size": 0.8, "mean_absolute_difference_in_changes_between_members_as_percent_of_their_mean_size": 23.9}, "CCSD(T) against ωB97M-V": {"on_each_member's_sign": {"agree": 3, "disagree": 0}, "on_each_pair's_order": {"agree": 3, "disagree": 0}, "mean_difference": 0.173, "mean_absolute_difference_as_percent_of_the_mean_size": 1.3, "mean_absolute_difference_in_changes_between_members_as_percent_of_their_mean_size": 8.0}}}, {"quantity": "the threshold at 0 K of dissociative attachment, with the electron on what remains, in eV", "methods_and_checks": ["A threshold is the least energy that an electron has to bring for the parts at rest, with no barrier or resonance calculated, and a negative one means that the step gives out energy. Single points in PySCF, in a triple-zeta basis with diffuse functions (quadruple zeta for CCSD(T)), on ωB97X-D3(BJ) structures, with a shared spin–orbit shift and, unless the value is vertical, zero-point energy. A member may never have been made. Each ion has the lowest form that any start reached. Other isomers weren't searched for, and may lie lower. Thresholds of attachment aren't checked against measurements."], "members": [{"member": "e⁻ + ZrF → Zr⁻ + F", "note": "The methods disagree on the spin of ZrF: the quartet is lower in PBE0-D3(BJ) and r²SCAN-D4, by up to 0.18 eV. The relaxed ZrF is taken as the doublet in every method. In the reference determinant of B2GP-PLYP-D3(BJ), ZrF is a mixture of spins (⟨S²⟩ is 0.92, against 0.75 for a pure doublet), which makes B2GP-PLYP-D3(BJ) less sure. Its own record has more doubts.", "ωB97M-V": 6.07, "PBE0-D3(BJ)": 5.67, "r²SCAN-D4": 5.82, "B2GP-PLYP-D3(BJ)": 6.11, "CCSD(T)": 6.12}, {"member": "e⁻ + ZrHF → ZrH⁻ + F", "note": "In the reference determinant of B2GP-PLYP-D3(BJ), ZrH⁻ is a mixture of spins (⟨S²⟩ is 2.27, against 2.00 for a pure triplet), which makes B2GP-PLYP-D3(BJ) less sure.", "ωB97M-V": 6.04, "PBE0-D3(BJ)": 5.98, "r²SCAN-D4": 6.08, "B2GP-PLYP-D3(BJ)": 6.13, "CCSD(T)": 5.93}, {"member": "e⁻ + ZrH2F → ZrH2⁻ + F", "note": "In the reference determinant of B2GP-PLYP-D3(BJ), ZrH2⁻ is a mixture of spins (⟨S²⟩ is 1.32, against 0.75 for a pure doublet), which makes B2GP-PLYP-D3(BJ) less sure.", "ωB97M-V": 6.23, "PBE0-D3(BJ)": 6.13, "r²SCAN-D4": 6.23, "B2GP-PLYP-D3(BJ)": 6.36, "CCSD(T)": 6.15}], "agreement": {"margin": 0.05, "all methods": {"on_each_member's_sign": {"agree": 3, "disagree": 0}, "on_each_pair's_order": {"agree": 1, "disagree": 1, "too_close_to_tell": 1}}, "PBE0-D3(BJ) against ωB97M-V": {"on_each_member's_sign": {"agree": 3, "disagree": 0}, "on_each_pair's_order": {"agree": 2, "disagree": 0, "too_close_to_tell": 1}, "mean_difference": -0.187, "mean_absolute_difference_as_percent_of_the_mean_size": 3.1, "mean_absolute_difference_in_changes_between_members_as_percent_of_their_mean_size": 178.9}, "r²SCAN-D4 against ωB97M-V": {"on_each_member's_sign": {"agree": 3, "disagree": 0}, "on_each_pair's_order": {"agree": 2, "disagree": 0, "too_close_to_tell": 1}, "mean_difference": -0.07, "mean_absolute_difference_as_percent_of_the_mean_size": 1.6, "mean_absolute_difference_in_changes_between_members_as_percent_of_their_mean_size": 152.6}, "B2GP-PLYP-D3(BJ) against ωB97M-V": {"on_each_member's_sign": {"agree": 3, "disagree": 0}, "on_each_pair's_order": {"agree": 2, "disagree": 0, "too_close_to_tell": 1}, "mean_difference": 0.0867, "mean_absolute_difference_as_percent_of_the_mean_size": 1.4, "mean_absolute_difference_in_changes_between_members_as_percent_of_their_mean_size": 47.4}, "CCSD(T) against ωB97M-V": {"on_each_member's_sign": {"agree": 3, "disagree": 0}, "on_each_pair's_order": {"agree": 1, "disagree": 0, "too_close_to_tell": 2}, "mean_difference": -0.0467, "mean_absolute_difference_as_percent_of_the_mean_size": 1.3, "mean_absolute_difference_in_changes_between_members_as_percent_of_their_mean_size": 84.2}}}]}